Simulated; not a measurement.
{"formula": "CsZrPS5", "space_group": "P-1", "property": "relaxed structure and formation energy", "method": {"name": "r²SCAN+rVV10", "program": "dft"}, "notes": ["DFT took every step of the relaxation. No distortion of lower symmetry was looked for, except any that an order of spins or orbitals brings, so the crystal may be unstable against one.", "The hull is built from a list of measured and predicted phases of these elements, in the same method. Most of those were relaxed by a learned potential and then loosely by DFT, which in a few left the potential's cell as it was.", "In our tests the cohesive energies of 22 transition metals missed by 0.4 eV per atom on average, and a compound carries its elements' errors in proportion.", "A label such as S1 counts that element's sites, in the structure's order.", "Our list of phases has no other structure of this formula, so none was compared.", "The gap in r²SCAN+rVV10 is typically 20 to 30% too narrow, by our tests."], "caution": "Some of these results are doubtful; see the notes after them.", "values": {"formation_energy_eV_per_atom": -1.22, "energy_above_hull_meV_per_atom": 0, "cohesive_energy_eV_per_atom": 4.43, "band_gap_eV": 2.08, "gap_is_direct": false, "least_direct_gap_eV": 2.18, "density_g_per_cm3": 3.13, "volume_Å3_per_atom": 27.58, "magnetic_order": "none", "dimensions_of_bonding": 3, "is_polar": false, "nearest_neighbours_Å": {"P–S": 1.97, "Zr–S": 2.45, "Cs–S": 3.49}, "neighbours": {"Cs": "10 S at 3.49 to 4.27 Å and 1 Cs at 4.10 Å [1 more S at 4.70 Å]", "Zr": "6 S at 2.45 to 2.73 Å [ZrS₆ octahedron, uneven bonds, angles 77 to 103°]", "P": "4 S (1 at 1.97, 2 at 2.06 and 1 at 2.10 Å)", "S1": "1 P at 2.10 Å, 2 Zr at 2.72 and 2.73 Å and 1 Cs at 3.54 Å", "S2": "2 Zr at 2.45 Å (89° apart) and 2 Cs at 3.81 and 4.27 Å", "S3": "1 P at 1.97 Å and 4 Cs at 3.49 to 3.84 Å", "S4": "1 P at 2.06 Å, 1 Zr at 2.58 Å (P–S–Zr 91°) and 2 Cs at 3.67 and 3.83 Å", "S5": "1 P at 2.06 Å, 1 Zr at 2.57 Å (P–S–Zr 92°) and 1 Cs at 3.56 Å"}, "shortest_distances_of_other_pairs_Å": {"Zr–Zr": 3.41, "Cs–P": 4.07}, "lowest_mixture_of_other_formulas": [{"formula": "Cs3Zr2P5S18", "space_group": "Cc", "share_of_atoms": 0.583, "formation_energy_eV_per_atom": -0.948, "structure_is_from": "the Materials Project"}, {"formula": "ZrS2", "space_group": "P-3m1", "share_of_atoms": 0.25, "formation_energy_eV_per_atom": -1.796, "structure_is_from": "the Materials Project"}, {"formula": "Cs3PS4", "space_group": "Pnma", "share_of_atoms": 0.167, "formation_energy_eV_per_atom": -1.246, "structure_is_from": "OQMD"}], "energy_above_that_mixture_meV_per_atom": -10}, "structure": {"cell": {"a": 6.633, "b": 7.526, "c": 9.255, "alpha": 104.8, "beta": 97.99, "gamma": 91.69}, "sites": [["Cs", "2i", 0.2369, 0.1729, 0.4858], ["Zr", "2i", -0.002, 0.2271, 0.0012], ["P", "2i", 0.2187, 0.5916, 0.2707], ["S", "2i", 0.0919, 0.446, 0.8227], ["S", "2i", 0.1667, 0.9647, 0.8658], ["S", "2i", 0.2587, 0.6662, 0.4939], ["S", "2i", 0.3388, 0.7857, 0.1784], ["S", "2i", 0.3361, 0.3458, 0.1766]], "relaxed_in": "r²SCAN+rVV10", "before_relaxation": {"source": "a guess, made by putting other elements into another crystal's structure, and relaxing or resizing it with learned potentials", "space_group": "P-1", "cell": {"a": 7.148, "b": 7.594, "c": 10.023, "alpha": 110.86, "beta": 101.02, "gamma": 90.53}, "sites": [["Cs", "2i", 0.2333, 0.2338, 0.4767], ["Zr", "2i", 0.0007, 0.2265, 0.0007], ["P", "2i", 0.2143, 0.6297, 0.2674], ["S", "2i", 0.0782, 0.421, 0.8319], ["S", "2i", 0.1508, 0.9432, 0.8754], ["S", "2i", 0.2588, 0.7348, 0.4833], ["S", "2i", 0.3205, 0.8064, 0.1788], ["S", "2i", 0.321, 0.3711, 0.1807]]}}, "notes_on_the_results": {"notes": ["The crystal's relaxation moved far from the starting structure.", "Through its 6 S, Zr shares edges with 2 Zr and 2 P. Through its 4 S, P shares edges with 2 Zr. That count leaves out Cs.", "The formation energy is relative to bcc Cs, ω-Zr (lower in r²SCAN+rVV10 than its usual form), black P (measured enthalpies usually start from red P or else from white P, which lies higher) and orthorhombic S₈.", "No moments survive from a start with parallel spins.", "The band gap is indirect, from the zone-boundary point k = (0, 0.5, −0.5) to the zone-boundary point k = (0, 0, 0.5). The least direct gap lies at the zone-boundary point k = (0, 0, 0.5). Here k is in the reciprocal axes of the conventional cell."], "on_the_method": {"known_error": "On compounds with a large volume per atom in our tests, it missed measured formation enthalpies by 0.06 eV per atom and volumes by 1.7% on average. Its competing phases and elements may have used any of our builds. Put on one zero, their energies agreed within 0.13 meV per atom in nine of ten, but about one magnetic run in fifty ended in another state."}}, "run_times": {"relaxation_and_ground_state": ["The learned potential PET-MAD, first guess at the structure, which DFT may not use (16 atoms): 18 s on 4 vCPUs (AMD EPYC).", "r²SCAN+rVV10 single point, 4 runs (16 atoms): from 5 s (24 k-points, spin-polarised) to 16 s (96 k-points) on 16 vCPUs, summing to 36 s.", "r²SCAN+rVV10 relaxation, 5 runs (16 atoms): from 4 s (24 k-points, 2 steps) to 13 s (12 k-points, 9 steps) on 16 vCPUs, summing to 43 s.", "r²SCAN+rVV10 single point with band energies, 3 runs (16 atoms, 24 k-points): from 6 s (bands at 15 k-points) to 10 s (bands at 52 k-points) on 16 vCPUs (AMD EPYC), summing to 25 s.", "Together these used 29 vCPU-minutes."]}}